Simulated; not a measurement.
{"formula": "C12H24N10O8Zn", "space_group": "P-1", "property": "effective masses", "method": {"name": "r²SCAN+rVV10 without spin–orbit coupling or phonons, as the bare bands' conductivity masses, averaged over each edge's carriers at 300 K", "program": "The DFT code and BoltzTraP2 26.3.1", "known_error": "We have no test on crystals of molecules or on bands as narrow as its electrons', whose masses depend strongly on the functional, and whose real carriers often hop as small polarons."}, "notes": ["A carrier's mass is the harmonic mean over directions.", "The distance to the next band is the least at one k-point, among the states within 0.1 eV of the edge.", "Values are capped at 50 mₑ. A heavier mass is only rough, and the interpolation's noise can make it far too light.", "Coordinates of k are in the reciprocal axes of the conventional cell.", "The remaining notes are on the crystal's structure and ground state.", "In a crystal of molecules, the gap in r²SCAN+rVV10 was typically 35 to 45% narrower than by G₀W₀ in our tests."], "structure": {"cell": {"a": 7.873, "b": 8.583, "c": 8.542, "alpha": 84.44, "beta": 65.41, "gamma": 70.35}, "sites": [["Zn", "1a", 0, 0, 0], ["C", "2i", 0.0036, 0.1617, 0.2939], ["C", "2i", 0.0387, 0.7788, 0.5438], ["C", "2i", 0.0964, 0.292, 0.4743], ["C", "2i", 0.2068, 0.794, 0.406], ["C", "2i", 0.2675, 0.9242, 0.6042], ["C", "2i", 0.3228, 0.8665, 0.4382], ["O", "2i", 0.0965, 0.7554, 0.0543], ["O", "2i", 0.2959, 1.0008, 0.9336], ["O", "2i", 0.3476, 0.5122, 0.8037], ["O", "2i", 0.4174, 0.2448, 0.993], ["N", "2i", 0.0908, 0.3341, 0.6235], ["N", "2i", 0.1049, 0.9117, 0.7368], ["N", "2i", 0.2418, 0.3904, 0.5801], ["N", "2i", 0.2482, 0.3211, 0.3414], ["N", "2i", 0.3353, 0.3829, 0.4118], ["H", "2i", 0.033, 0.71, 0.1671], ["H", "2i", 0.1317, 0.1723, 0.1842], ["H", "2i", 0.1788, 0.6659, 0.964], ["H", "2i", 0.2455, 0.7504, 0.2767], ["H", "2i", 0.3035, 0.4735, 0.7262], ["H", "2i", 0.3324, 0.0951, 0.9504], ["H", "2i", 0.3536, 0.9815, 0.6353], ["H", "2i", 0.3756, 0.9046, 0.9728], ["H", "2i", 0.3504, 0.2859, 0.1157], ["H", "2i", 0.4018, 0.3433, 0.9235], ["H", "2i", 0.455, 0.8796, 0.3346], ["H", "2i", 0.4592, 0.5495, 0.7258]], "relaxed_in": "r²SCAN+rVV10", "starting_structure": "a measured one from the Crystallography Open Database"}, "values": {"electron_mass_mₑ": 7.8, "electron_masses_by_direction_mₑ": {"at 11° from [110]": 3.7, "at 7° from [1−10]": 10, "at 3° from the normal to the ab plane": "over 50"}, "electron_density_of_states_mass_mₑ": 9.8, "effective_density_of_conduction_states_at_300_K_per_cm3": 7.6e+20, "conduction_bottom_at": "near k = (0.36, 0.17, 0.51)", "distance_to_the_next_conduction_band_eV": 0.12, "hole_mass_mₑ": 1.7, "hole_masses_by_direction_mₑ": {"at 19° from b": 0.72, "at 19° from [1−10]": 2.6, "normal to the ab plane": "over 50"}, "hole_density_of_states_mass_mₑ": 3.4, "effective_density_of_valence_states_at_300_K_per_cm3": 1.6e+20, "valence_top_at": "zone-boundary point k = (0.5, 0, 0)", "distance_to_the_next_valence_band_eV": 0.46}, "ground_state": {"method": "r²SCAN+rVV10", "program": "dft", "energy_above_hull_meV_per_atom": 182, "magnetic_order": "none"}, "notes_on_the_results": {"notes": ["Electrons, whose edge lies at a point near k = (0.36, 0.17, 0.51): 3.71 mₑ at 11° from [110], 10.5 at 7° from [1−10] and 53 at 3° from the normal to the ab plane, with a harmonic mean of 7.82. Their density-of-states mass, with all bands and valleys, is 9.76 mₑ. At the edge's own wavevector, the next band lies 0.33 eV higher. Among the states within 0.1 eV of the edge, that vertical distance falls to about 0.12 eV.", "Holes, whose edge lies at the zone-boundary point k = (0.5, 0, 0): 0.72 mₑ at 19° from b, 2.56 at 19° from [1−10] and 470 normal to the ab plane, with a harmonic mean of 1.68. Their density-of-states mass, with all bands and valleys, is 3.44 mₑ. At the edge's own wavevector, the next band lies 0.62 eV lower. Among the states within 0.1 eV of the edge, that vertical distance falls to about 0.46 eV.", "The remaining notes are on the crystal's structure and ground state.", "Its volume ends 5% smaller than in the measured structure from which it began. The calculation leaves out thermal and zero-point expansion."]}, "run_times": {"this_property": ["r²SCAN+rVV10 single point with band energies, 6 runs (55 atoms, 3×3×3 k-mesh): from 15 s (bands at 1 k-point) to 75 s (bands at 320 k-points) on 16 vCPUs, summing to 3.6 min.", "BoltzTraP2, band interpolation and Boltzmann transport (55 atoms, 5 bands, 581 irreducible k-points): 5 s on 4 vCPUs (Intel Xeon).", "Together these used 58 vCPU-minutes."]}}